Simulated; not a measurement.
{"material": "Fd-3m MgAl₂O₄(100) on Fm-3m Ni(100)", "what": "A dielectric film's permittivity, and the inverse capacitance of its ideal interface, calculated in r²SCAN+rVV10", "check_against_measurements": "The interface capacitance from this method failed its check against measurements, so it is only an ideal, abrupt interface's and shouldn't be taken for a real device's. On six measured capacitors it did worse than guessing, being about 60 m²/F too low for two of amorphous Al₂O₃, for which sapphire stood in, and from 7 too low to 9 too high for the others. The permittivities were far better than guessing, but also missed the bars that were set beforehand: the static one through a few crystals with soft modes, and the electronic one narrowly.", "cell": {"method": "Both lattices are from r²SCAN+rVV10 in VASP, and the electrode is strained to fit the film. This is the pair's smallest fit, whose faces needn't be those that would grow. The learned potential PET-MAD, with D3's dispersion, relaxed 32 placings and chose the endings and how the two lie. The potential has no spin, so it held the electrode rigid, with stand-ins for any Fe or Co. r²SCAN+rVV10 in our DFT code then relaxed the stack to 0.01 eV/Å, within any symmetry that it nearly had, and with the electrode's last 3 Å held where that potential left it. In DFT the electrode started as a ferromagnet. It wasn't searched for unstable modes, and nothing tests whether the two would react.", "film": {"bulk_lattice_lengths_A": [8.062, 8.062, 8.062], "atoms": 77, "thickness_between_outer_atoms_A": 22.7, "plane_at_the_interface_before_relaxing": "2 O and 1 Al"}, "electrode": {"bulk_lattice_lengths_A": [3.469, 3.469, 3.469], "atoms": 30, "thickness_between_outer_atoms_A": 8.4, "plane_at_the_interface_before_relaxing": "5 Ni", "strain_in_the_plane": "+3.9% and +3.9%"}, "shortest_distance_across": "1.93 Å, from the electrode's Ni to the film's O"}, "definitions": "The permittivity is along the film's normal. For a film of thickness t, 1/C per area is t/(ε ε₀) plus this one interface's inverse capacitance, and a capacitor's other interface adds its own. t counts from where the film would begin if all its atoms had the density of its middle, and each Å by which that plane is moved into the film adds 11.29/ε m²/F. A negative value only means that the film acts thinner than t. The added oxide thickness is the same quantity in Å of SiO₂. The electrode's imperfect screening is included. A small part of that, the Fermi level's rise within its bands, was worked out from its levels outside the program. Here t counts from 1.41 Å above the electrode's highest atom. Our DFT code's own output counts t from the input's dielectric_boundary, midway between the two sides, and lacks that small part, so it prints another value.", "with_relaxed_ions": {"method": "r²SCAN+rVV10, on 5×5 k-points with 0.15 eV of Gaussian smearing. A charged sheet over the film draws in 3×10¹² electrons per cm², and the values come from a straight line through the potential's change in the film. The ions relax in its field, at 0 K, with the film free along its normal and in shear but clamped in its plane. Constant forces cancel those that the first relaxation left.", "program": "Our DFT code (PAW, 500 eV)", "known_error": "The permittivity was a median of 4% from measurements at room temperature, on 39 crystals, but four of the five measured above 30 came out 18 to 110% too high. The inverse capacitance failed its check, and in trials on about 40 stacks a thicker film, a tighter relaxation or an electrode's finer k-mesh moved it by up to 0.8 m²/F, but for one that then fell into another structure.", "warnings": ["Some of these results are doubtful; see the notes after them."], "moment_of_the_cell_bohr_magnetons": 22.7, "errors_from_the_lines_bend_and_any_leak_alone": {"permittivity": 0.1, "inverse_capacitance_m2_per_F": 0.3}, "static_permittivity": 7.97, "inverse_interface_capacitance_m2_per_F": 0.4, "added_oxide_thickness_A": 0.2, "notes_on_the_results": {"warnings": ["The gate stack's results may be inaccurate because the permittivity varies by 1.5% near the middle of the film. Use a thicker film of one material."]}}, "with_frozen_ions": {"method": "r²SCAN+rVV10, on 5×5 k-points with 0.15 eV of Gaussian smearing. A charged sheet over the film draws in 3×10¹² electrons per cm², and the values come from a straight line through the potential's change in the film. The ions are frozen.", "program": "Our DFT code (PAW, 500 eV)", "known_error": "The permittivity was 5% too high on average, against 36 measured crystals. This inverse capacitance wasn't compared with measurements. A k-mesh twice as fine moved it by up to 0.3 m²/F on ten electrodes. VASP repeated it within 0.5 on five of the six stacks that had a value in both codes.", "moment_of_the_cell_bohr_magnetons": 22.7, "errors_from_the_lines_bend_and_any_leak_alone": {"permittivity": 0.005, "inverse_capacitance_m2_per_F": 0.08}, "electronic_permittivity": 2.94, "inverse_interface_capacitance_m2_per_F": 0.2, "added_oxide_thickness_A": 0.1}, "bulk_crystal": {"method": "The dielectric response of the film's bulk crystal in r²SCAN+rVV10, along the film's normal, at 0 K and in a fixed cell", "program": "our DFT code", "known_error": "Against measurements, the electronic value was 5% too high on average (41 crystals). The static one was a median of 5% off (43), but up to 60% too high where a mode is soft, and over three times too high in rutile.", "pressure_at_this_lattice_GPa": 0.7, "static_permittivity": 7.88, "electronic_permittivity": 2.94}, "structure": {"about": "As relaxed above. The first 77 atoms are the film's.", "cell_in_the_plane_A": [[5.7, 0.0], [0.0, 5.7]], "symbols": "O Al O Mg O O Al Al O O Mg O O Al Al O O Mg O O Al Al O O Mg O O Al Al O O Mg O O Al Al O O Mg O O Al Al O O Mg O O Al Al O O Mg O O Al Al O O Mg O O Al Al O O Mg O O Al Al O O Mg O Al O Ni Ni Ni Ni Ni Ni Ni Ni Ni Ni Ni Ni Ni Ni Ni Ni Ni Ni Ni Ni Ni Ni Ni Ni Ni Ni Ni Ni Ni Ni", "positions_A": "4.00 0.21 38.45; 2.69 0.96 37.82; 1.12 1.59 37.89; 5.48 0.09 37.29; 2.64 3.80 36.20; 2.82 1.36 36.07; 1.20 2.60 36.16; 4.07 2.74 35.83; 5.44 1.42 35.82; 5.51 3.96 36.08; 2.73 5.39 35.04; 4.28 2.76 34.02; 1.11 2.69 34.15; -0.10 4.13 34.01; 5.56 1.26 33.98; 1.15 5.54 33.91; 4.29 5.52 33.88; 2.66 2.68 32.98; -0.12 1.11 32.09; -0.11 4.27 32.09; 4.15 -0.18 31.98; 1.30 -0.17 31.98; 2.72 4.26 31.86; 2.72 1.10 31.87; -0.14 2.69 30.97; 1.45 -0.17 30.06; 3.99 -0.17 30.07; 2.72 1.26 29.96; 2.72 4.11 29.96; 3.99 2.68 29.85; 1.44 2.68 29.85; 5.57 -0.17 28.95; 2.72 3.95 28.05; 2.72 1.41 28.05; 1.29 2.68 27.94; 4.14 2.68 27.94; -0.13 1.41 27.83; 5.57 3.95 27.83; 2.72 -0.17 26.93; 4.30 2.68 26.03; 1.14 2.68 26.03; -0.13 4.11 25.92; -0.13 1.26 25.92; 1.14 -0.17 25.81; 4.30 -0.17 25.81; 2.72 2.68 24.91; 5.57 1.10 24.01; 5.57 4.26 24.01; 4.14 -0.17 23.90; 1.29 -0.17 23.90; 2.72 4.26 23.79; 2.72 1.11 23.79; 5.57 2.68 22.88; 1.44 -0.17 21.99; 3.99 -0.17 21.99; 2.71 1.26 21.88; 2.71 4.11 21.88; 3.99 2.69 21.77; 1.45 2.69 21.77; 5.56 5.48 20.87; 2.72 3.96 19.95; 2.72 1.41 19.97; 1.30 2.69 19.85; 4.14 2.69 19.87; -0.12 1.41 19.82; -0.13 3.92 19.72; 2.77 -0.15 18.84; 4.29 2.62 17.91; 1.13 2.60 17.92; 5.49 4.07 17.74; 5.55 1.18 18.01; 1.16 5.49 17.70; 4.38 -0.17 17.82; 2.73 2.61 16.72; 0.04 4.09 15.87; 1.61 5.18 15.97; 2.43 1.03 15.71; 0.77 3.41 6.00; 1.34 1.70 7.66; 0.78 3.42 9.33; 1.35 1.70 10.99; 0.79 3.39 12.64; 1.31 1.69 14.27; 1.91 5.69 6.00; 2.48 3.98 7.66; 1.91 5.69 9.33; 2.47 3.98 10.98; 1.90 5.68 12.64; 2.57 3.93 14.23; 4.19 4.55 6.00; 4.76 2.84 7.66; 4.19 4.55 9.33; 4.77 2.85 10.96; 4.17 4.55 12.59; 4.83 2.91 14.41; 5.33 1.13 6.00; 0.20 5.12 7.66; 5.33 1.14 9.33; 0.20 5.13 10.99; 5.32 1.17 12.63; 0.08 5.18 14.21; 3.05 2.27 6.00; 3.62 0.56 7.66; 3.05 2.27 9.32; 3.62 0.56 10.98; 3.11 2.28 12.65; 3.66 0.56 14.29"}, "run_times": ["structure search with the learned potential PET-MAD and D3 (107 atoms): 246 s on 16 vCPUs (AMD EPYC).", "r²SCAN+rVV10 relaxation of the stack in our DFT code (107 atoms): 635 s on 32 vCPUs (AMD EPYC).", "r²SCAN+rVV10 gating of the stack with frozen ions in our DFT code (107 atoms): 1,887 s on 32 vCPUs (AMD EPYC).", "r²SCAN+rVV10 gating of the stack with relaxed ions in our DFT code (107 atoms): 3,203 s on 60 vCPUs (Intel Xeon).", "r²SCAN+rVV10 dielectric response of the bulk crystal in our DFT code (14 atoms): 46 s on 16 vCPUs (AMD EPYC)."]}